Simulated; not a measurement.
{"series": "Knocking F, kicked with any ligands of its own, off bare Mo(110), along the normal, after a modification (added F)", "what_changes": "the coverage, and with it the site", "about": "These values are gathered from the members' own records, and the series may have further members that aren't given here. A pair of members is compared in the methods that have both. The methods disagree on it if two put it in opposite orders, each by more than any stated margin, and it's otherwise too close to tell if one is within that margin. Signs are counted likewise. A percentage is null where the mean size is within the margin. Agreement between methods doesn't show that they're right.", "quantities": [{"quantity": "the least kick that takes it off, in eV", "methods_and_checks": ["Molecular dynamics in r²SCAN in VASP, on few k-points, with each threshold found to within 3%. Where surfaces are compared, each has one site, chosen for its few bonds to the host, and beside a foreign atom if any is. It needn't be the easiest site. A group's atoms all get the same velocity, and the threshold for a recoil of just one of them could be quite different. A sample was searched again in other functionals. Three thresholds in r²SCAN were checked against electron-beam damage. A threshold's largest part is the energy to free an atom, which was checked by 24 elements' cohesive energies, without zero-point or spin–orbit terms. In r²SCAN those are a mean of 0.36 eV (6%) off, and the differences between elements 0.51 eV (25%), of which 94% have the right sign. The three thresholds meet the marks that were set beforehand, but those differences miss theirs, of 20%, so a comparison between elemental solids is rough."], "members": [{"member": "1 in the cell, or 1.2 per nm²: F from atom 60, with 3 bonds to Mo", "note": "Its own record lists doubts.", "r²SCAN": 5.3}, {"member": "3 in the cell, or 3.6 per nm²: F from atom 36, with 3 bonds to Mo", "note": "Its own record lists doubts.", "r²SCAN": 5.55}, {"member": "4 in the cell, or 4.8 per nm²: F from atom 61, with 3 bonds to Mo", "note": "Its own record lists doubts.", "r²SCAN": 5.45}, {"member": "6 in the cell, or 7.2 per nm²: F from atom 60, with 3 bonds to Mo", "note": "Its own record lists doubts.", "r²SCAN": 5.57}, {"member": "9 in the cell, or 10.7 per nm²: F from atom 49, with 2 bonds to Mo", "r²SCAN": 5.36}, {"member": "12 in the cell, or 14.3 per nm²: F from atom 43, with 2 bonds to Mo", "r²SCAN": 5.35}, {"member": "18 in the cell, or 21.5 per nm²: F from atom 69, with 1 bond to Mo", "r²SCAN": 5.59}]}, {"quantity": "the frozen removal energy, in eV", "methods_and_checks": ["In VASP, on few k-points. The energy to take the kicked atoms far away with every atom frozen, theirs and the slab's, as single points on the r²SCAN structure. The slab and the free atoms are each neutral, and each the lowest that a few starting spins led to. The other methods start from r²SCAN's electronic states, and only rVV10 has long-range dispersion. Nothing relaxes, so it's more than a desorption energy. It can't be measured."], "members": [{"member": "1 in the cell, or 1.2 per nm²: F from atom 60, with 3 bonds to Mo", "note": "Its own record lists doubts.", "r²SCAN": 5.21, "r²SCAN+rVV10": 5.29, "PBEsol": 5.51, "RPBE": 4.75}, {"member": "3 in the cell, or 3.6 per nm²: F from atom 36, with 3 bonds to Mo", "note": "Its own record lists doubts.", "r²SCAN": 5.41, "r²SCAN+rVV10": 5.49, "PBEsol": 5.7, "RPBE": 4.94}, {"member": "4 in the cell, or 4.8 per nm²: F from atom 61, with 3 bonds to Mo", "note": "Its own record lists doubts.", "r²SCAN": 5.31, "r²SCAN+rVV10": 5.39, "PBEsol": 5.59, "RPBE": 4.83}, {"member": "6 in the cell, or 7.2 per nm²: F from atom 60, with 3 bonds to Mo", "note": "Its own record lists doubts.", "r²SCAN": 5.39, "r²SCAN+rVV10": 5.48, "PBEsol": 5.67, "RPBE": 4.92}, {"member": "9 in the cell, or 10.7 per nm²: F from atom 49, with 2 bonds to Mo", "r²SCAN": 5.22, "r²SCAN+rVV10": 5.32, "PBEsol": 5.51, "RPBE": 4.72}, {"member": "12 in the cell, or 14.3 per nm²: F from atom 43, with 2 bonds to Mo", "r²SCAN": 5.15, "r²SCAN+rVV10": 5.27, "PBEsol": 5.45, "RPBE": 4.64}, {"member": "18 in the cell, or 21.5 per nm²: F from atom 69, with 1 bond to Mo", "r²SCAN": 5.26, "r²SCAN+rVV10": 5.3, "PBEsol": 5.92, "RPBE": 5.17}], "agreement": {"margin": 0.1, "all methods": {"on_each_member's_sign": {"agree": 7, "disagree": 0}, "on_each_pair's_order": {"agree": 7, "disagree": 2, "too_close_to_tell": 12}}, "r²SCAN+rVV10 against r²SCAN": {"on_each_member's_sign": {"agree": 7, "disagree": 0}, "on_each_pair's_order": {"agree": 9, "disagree": 0, "too_close_to_tell": 12}, "mean_difference": 0.0843, "mean_absolute_difference_as_percent_of_the_mean_size": 1.6, "mean_absolute_difference_in_changes_between_members_as_percent_of_their_mean_size": 23.6}, "PBEsol against r²SCAN": {"on_each_member's_sign": {"agree": 7, "disagree": 0}, "on_each_pair's_order": {"agree": 8, "disagree": 2, "too_close_to_tell": 11}, "mean_difference": 0.343, "mean_absolute_difference_as_percent_of_the_mean_size": 6.5, "mean_absolute_difference_in_changes_between_members_as_percent_of_their_mean_size": 96.7}, "RPBE against r²SCAN": {"on_each_member's_sign": {"agree": 7, "disagree": 0}, "on_each_pair's_order": {"agree": 8, "disagree": 2, "too_close_to_tell": 11}, "mean_difference": -0.426, "mean_absolute_difference_as_percent_of_the_mean_size": 8.1, "mean_absolute_difference_in_changes_between_members_as_percent_of_their_mean_size": 109.8}}}]}